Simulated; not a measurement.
{"formula": "ScHTe", "space_group": "P-6m2", "property": "band gap", "method": {"name": "HSE06, without phonons or spin–orbit coupling, but for the values that name the coupling", "program": "dft", "known_error": "In our tests on 150 semiconductors to which it gave 1 to 4 eV, HSE06 missed the measured gap by 0.3 eV on average, and was up to about 1 eV too narrow in ionic ones."}, "notes": ["The change that spin–orbit coupling makes to the gap is from HSE06 made self-consistent with it.", "In our tests on 16 gaps under 4 eV, HSE06 with the coupling was 0.2 eV narrower than measured on average, and it can be 1 eV narrower in an ionic crystal."], "values": {"band_gap_eV": 1.16, "gap_type": "indirect", "valence_top_at": "A", "conduction_bottom_at": "K", "least_direct_gap_eV": 1.19, "least_direct_gap_at": "A", "band_gap_with_spin_orbit_eV": 1.09, "gap_type_with_spin_orbit": "indirect, but nearly direct", "least_direct_gap_with_spin_orbit_eV": 1.11}, "structure": {"cell": {"a": 3.795, "c": 4.017}, "sites": [["Sc", "1a", 0, 0, 0], ["H", "1c", "1/3", "2/3", 0], ["Te", "1f", "2/3", "1/3", 0.5]], "relaxed_in": "r²SCAN", "starting_structure": "a calculated one, made by putting other elements into a structure from the Materials Project or the Crystallography Open Database and relaxing it with the learned potential PET-OMat"}, "ground_state": {"method": "r²SCAN", "program": "dft", "energy_above_hull_meV_per_atom": 14, "band_gap_eV": 0.83, "band_gap_with_spin_orbit_eV": 0.78, "magnetic_order": "none"}, "run_times": {"this_property": ["HSE06 single point with band energies, 2 runs (3 atoms): 5 s (100 k-points, bands at 1 k-point) and 6 s (7×7×7 k-mesh, bands at 2 k-points) on 16 vCPUs.", "HSE06+SOC single point with band energies (3 atoms, 100 k-points, bands at 1 k-point): 14 s on 16 vCPUs (Intel Xeon).", "Together these used 6.7 vCPU-minutes."]}}